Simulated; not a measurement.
{"formula": "EuCdBi2", "space_group": "I4/mmm", "property": "magnetic ground state among collinear orders", "method": {"name": "r²SCAN+rVV10", "program": "dft", "known_error": "On compounds whose moments are Eu's in our tests, it told rightly whether a magnet has a net moment or is an antiferromagnet in 40 of 65, gave a net moment to 25 of the 51 antiferromagnets, and gave moments to all 6 that have no magnetic order. Its competing phases and elements may have used any of our builds. Put on one zero, their energies agreed within 0.13 meV per atom in nine of ten, but about one magnetic run in fifty ended in another state."}, "notes": ["The moments are spins alone, and a site's is that within a sphere whose radius is about 0.4 of its atom's shortest bond.", "A label such as Bi2 counts that element's sites, in the structure's order.", "The values with spin–orbit coupling rest on a further run, with no atom moved and the spins started along c. All the others leave it out.", "r²SCAN can make the volume of a compound of divalent Eu 5% too small."], "caution": "Some of these results are doubtful; see the notes after them.", "structure": {"cell": {"a": 4.61, "c": 21.955}, "sites": [["Eu", "4e", 0, 0, 0.1155], ["Cd", "4d", 0, 0.5, 0.25], ["Bi", "4c", 0, 0.5, 0], ["Bi", "4e", 0, 0, 0.3417]], "relaxed_in": "r²SCAN+rVV10", "starting_structure": "a calculated one, made by putting other elements into a structure from the Materials Project or the Crystallography Open Database and relaxing it with the learned potential PET-OMat"}, "values": {"magnetic_order": "antiferromagnetic", "kind_of_order_is_decided_in_this_method": true, "net_moment_μB_per_formula_unit": 0.0, "site_moments_μB": {"Eu": [6.89, -6.89], "Bi2": [0.03, -0.03]}, "with_spin_orbit": {"sizes_of_spin_moments_μB": {"Eu": 6.87}}, "without_it_on_the_same_k_points": {"sizes_of_spin_moments_μB": {"Eu": 6.89}}, "list_of_orders": [{"order": "the ground state's order (spins opposed in none of the Eu–Eu pairs at 4.61 Å, all at 5.07 Å and none at 6.75 Å)", "energy_meV_per_magnetic_atom": -15.5}, {"order": "spins opposed in none of the Eu–Eu pairs at 4.61 Å, all at 5.07 Å and all at 6.75 Å", "energy_meV_per_magnetic_atom": -7.6}, {"order": "spins opposed in all of the Eu–Eu pairs at 4.61 Å, none at 5.07 Å and half at 6.75 Å", "energy_meV_per_magnetic_atom": -4.0}, {"order": "spins opposed in half of the Eu–Eu pairs at 4.61 Å, none at 5.07 Å and half at 6.75 Å", "energy_meV_per_magnetic_atom": -3.7}, {"order": "parallel spins", "energy_meV_per_magnetic_atom": 0}]}, "ground_state": {"method": "r²SCAN+rVV10", "program": "dft", "energy_above_hull_meV_per_atom": 0}, "notes_on_the_results": {"notes": ["By their coarse meshes of k-points, the list's energies can be several meV off.", "Spins are parallel out to 4.61 Å, and opposed in all of the Eu–Eu pairs at 5.07 Å and in none at 6.52 Å. The spins form (001) layers 5.1 to 5.9 Å apart, two up and two down.", "This is the lowest state found from eight collinear starts. The list's distances and energies, per Eu, are from rougher runs with fewer k-points, on the structure relaxed from parallel spins. With the full k-points, and relaxed only where that promised a gain, this state lies 14.0 meV per Eu below parallel spins. Relaxing this order promised next to no gain, so its structure is the one to which the parallel start relaxed. The list leaves out further states, from −1.4 up.", "r²SCAN puts europium's filled 4f states too high, which often closes a gap. In that functional the crystal's electrons nearly fill whole bands, so the real one may well be a semiconductor.", "r²SCAN+rVV10 can choose the wrong magnetic order in a metal."]}}